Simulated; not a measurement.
{"formula": "Ba2SnGe", "space_group": "Amm2", "property": "orbital make-up of the electronic states", "method": {"name": "r²SCAN, with Löwdin's projections of the states", "program": "our DFT code", "known_error": "In our tests on 61 crystals, our DFT code and VASP agreed within 0.05 eV on a centre and 1 point on a share nine times in ten, but another choice of orbitals often changes a share by 10 to 60% of itself, and typically moves a centre by 0.1 eV, or by 0.3 for an early metal's d and 0.7 for a metal's p."}, "notes": ["Our DFT code projects the states on free atoms' orbitals, made orthogonal by Löwdin's method, and our own script averages over energy, so counts and shares are approximate.", "A shell's centre is the mean energy of the middle 80% of its filled states, over all its element's atoms, and its marks are the means around their 10% and 90% points. Its count includes its share of the bonds, so a formally empty shell has one too.", "Energies are from the Fermi level, and states are counted down to −17 eV. A shell may have gaps between its marks, so its centre is a mean and needn't be a level. Weight in a distant band can pull a mark far out, and the centre too.", "Densities of states are of both spins, and are converged to about 5%, except beside narrow peaks and in dips. Those at the Fermi level are averaged over about 0.1 eV, so beside a steep edge they take in its tail.", "The rest of the states lies in shells that aren't named, such as most elements' outer s, or in no orbital, as between the atoms. Most metals' empty p shells aren't projected on, so their neighbours' counts and shares take in part of that weight.", "The empty d shell of Ba is projected on for the shares, and not for the counts.", "The d shell of Ba is wide enough to take in part of the neighbours' states, so its weight at the Fermi level can be too high.", "These states are calculated without spin–orbit coupling, which would split Ba 5p and Sn 5p."], "structure": {"cell": {"a": 4.515, "b": 5.252, "c": 12.342}, "sites": [["Ba", "2a", 0, 0, 0], ["Ba", "2b", 0.5, 0, 0.2725], ["Sn", "2a", 0, 0, 0.7005], ["Ge", "2b", 0.5, 0, 0.5632]], "relaxed_in": "r²SCAN", "starting_structure": "a calculated one from the Open Quantum Materials Database"}, "values": {"filled_shells": {"Ba 5p": {"electrons_per_atom": 6.0, "centre_eV": -14.3, "lower_mark_eV": -14.6, "upper_mark_eV": -14.1}, "Sn 5s": {"electrons_per_atom": 1.6, "centre_eV": -7.2, "lower_mark_eV": -9.3, "upper_mark_eV": -5.0}, "Sn 5p": {"electrons_per_atom": 3.5, "centre_eV": -2.03, "lower_mark_eV": -6.3, "upper_mark_eV": -0.8}, "Ge 4s": {"electrons_per_atom": 1.6, "centre_eV": -8.13, "lower_mark_eV": -9.4, "upper_mark_eV": -5.2}, "Ge 4p": {"electrons_per_atom": 3.6, "centre_eV": -1.97, "lower_mark_eV": -5.2, "upper_mark_eV": -0.9}}, "states_at_the_fermi_level_per_eV_per_atom": 0.25, "mean_states_per_eV_per_atom_in_ranges_from_the_fermi_level": {"−1.5 to 0 eV": 0.56, "−0.3 to 0 eV": 0.17, "0 to 0.3 eV": 0.48, "0 to 1.5 eV": 0.71}, "shares_at_the_fermi_level_percent": {"Ba 5d": 58, "Ge 4p": 14, "Sn 5p": 11, "Ge 4s": 2, "Sn 5s": 2, "the rest": 12}, "states_at_the_fermi_level_per_eV_per_atom_of_its_element": {"Ba 5d": 0.29, "Sn 5s": 0.021, "Sn 5p": 0.11, "Ge 4s": 0.022, "Ge 4p": 0.14}}, "ground_state": {"method": "r²SCAN", "program": "our DFT code", "energy_above_hull_meV_per_atom": 17, "magnetic_order": "none"}, "notes_on_the_results": {"notes": ["Within 1.5 eV of the Fermi level the density of states, per eV and atom and averaged over about 0.1 eV, is highest (1.24) at −1.40 eV. It stays above half of that from −1.68 to −0.78 eV, which reaches beyond those 1.5 eV. Within 1.5 eV of the Fermi level it is lowest (0.16) at −0.15 eV."]}, "run_times": {"this_property": ["Our DFT code, r²SCAN single point with density of states, 2 runs (4 atoms, 8×8×8 k-mesh, 2,940-point k-mesh for the density of states): 29 to 35 s each on 16 vCPUs (AMD EPYC).", "Of these, the runs added for the analysis of the shells (methods run: r²SCAN) used 7.7 vCPU-minutes.", "Of these, the runs added for the analysis of the Fermi level (methods run: r²SCAN) used 9.3 vCPU-minutes.", "A calculation may also rest on runs that weren't added for it."]}}